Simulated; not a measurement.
{"formula": "MgAlCrS4", "space_group": "Imma", "property": "magnetic ordering temperature, exchange couplings and magnons", "method": {"name": "r²SCAN fit to collinear orders' energies, with a classical Monte Carlo", "program": "The DFT code and UppASD 6.0.2", "known_error": "On insulators in our tests, it came within a quarter of the measured ordering temperature for 8 of 17, and was mostly too high."}, "notes": ["The couplings are from the energies of collinear orders, with the relaxed crystal held. 14 runs were made, in cells of up to 28 atoms. The k-meshes have 24 to 48 points.", "The magnons are from linear spin-wave theory without anisotropy.", "The Curie–Weiss temperature is much rougher than an ordering temperature, and can have the wrong sign where couplings compete.", "A coupling's neighbours are the number of such pairs that an atom of its first site has, on average.", "With the same couplings, quantum spins S would have mean-field and Curie–Weiss temperatures (S + 1)/S times as large as these classical ones.", "For Cr, Mn, Fe and Ni, r²SCAN's couplings are about 1.2 to 2.2 times too strong (judging by Alaei et al., arXiv:2504.15764). Classical spins order too low, which partly hides that in the temperature.", "The remaining notes are on the crystal's structure and ground state.", "r²SCAN can choose the wrong magnetic order, or give one to a crystal that really has none."], "caution": "Some of these results are doubtful; see the notes after them.", "values": {"neel_temperature_K": 30, "mean_field_temperature_K": 57, "curie_weiss_temperature_K": 2.7, "model_keeps_the_order": true, "magnon_bandwidth_meV": 20, "fastest_magnon_speed_km_per_s": 3.6, "slowest_magnon_speed_km_per_s": 0.35, "mean_spins_with_what_they_induce_μB": {"Cr": 3.0}, "chief_couplings": [{"pair": "Cr–Cr", "distance_Å": 3.6, "neighbours": 2, "spins": "parallel", "J_meV": 5.84}, {"pair": "Cr–Cr", "distance_Å": 6.2, "neighbours": 4, "spins": "opposed", "J_meV": -0.38}, {"pair": "Cr–Cr", "distance_Å": 7.1, "neighbours": 2, "spins": "parallel", "J_meV": -0.87}, {"pair": "Cr–Cr", "distance_Å": 7.17, "neighbours": 4, "spins": "opposed", "J_meV": -0.72}, {"pair": "Cr–Cr", "distance_Å": 7.17, "neighbours": 4, "spins": "opposed", "J_meV": -0.67}, {"pair": "Cr–Cr", "distance_Å": 7.2, "neighbours": 2, "spins": "parallel", "J_meV": -1.09}]}, "structure": {"cell": {"a": 7.103, "b": 7.195, "c": 10.174}, "sites": [["Mg", "4c", 0.25, 0.25, 0.25], ["Al", "4e", 0, 0.25, 0.6363], ["Cr", "4a", 0, 0, 0], ["S", "8h", 0, 0.0055, 0.2375], ["S", "8i", 0.2357, 0.25, 0.9989]], "relaxed_in": "r²SCAN", "starting_structure": "a calculated one from the Alexandria database"}, "ground_state": {"method": "r²SCAN", "program": "dft", "energy_above_hull_meV_per_atom": 35, "magnetic_order": "antiferromagnetic"}, "notes_on_the_results": {"notes": ["They are fitted to E = −Σ J e·e over pairs of unit vectors, so a positive J favours parallel spins. There are 6 couplings, out to 7.2 Å, which take in those of longer bonds. The fit misses the energies by 0.61 meV per spin, where those energies span 18 meV per spin. So large a misfit could hide weak couplings that matter, so the results are rough.", "All of one atom's couplings add up to: Cr +14.8 meV. In such a sum each counts as positive where it favours this order. In the model, parallel spins lie 7.1 meV per spin above this order, with the structure held.", "In the model this order is stable against every small turn, so no spiral, canting or other order lies lower.", "In one direction its order has next to no stiffness, since its layers or chains are hardly coupled or since couplings cancel, and a lone layer or chain of such spins never quite orders. So the Monte Carlo's figure is only an estimate: the temperature at which the order spreads across the finite sample that was simulated, or across one of its layers. Whether and where the real crystal orders would depend on its anisotropy and on quantum fluctuations, which are left out.", "The remaining notes are on the crystal's structure and ground state.", "Another structure of this formula, one from the Materials Project in space group Imma too but with its atoms arranged differently, lies 29 meV per atom below the crystal.", "Without a U, the gap in r²SCAN of a compound with moments on an open d shell can be several times too narrow."]}, "run_times": {"this_property": ["r²SCAN single point, 5 runs (spin-polarised): from 13 s (14 atoms, 48 k-points) to 26 s (28 atoms, 24 k-points) on 4 vCPUs (AMD EPYC), summing to 93 s.", "r²SCAN single point, 9 runs (28 atoms, 24 k-points, spin-polarised): 7 to 11 s each on 16 vCPUs (AMD EPYC), summing to 79 s.", "UppASD, classical Heisenberg Monte Carlo temperature scan with the model's ground state and spin waves (4 spins and 36 couplings per cell, supercells of some thousands of spins): 47 s on 16 vCPUs (AMD EPYC).", "Together these used 40 vCPU-minutes."]}}